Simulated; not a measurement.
{"formula": "BaPd2Sn3", "space_group": "C2/m", "property": "orbital make-up of the electronic states", "method": {"name": "r²SCAN, with Löwdin's projections of the states", "program": "our DFT code", "known_error": "In our tests on 61 crystals, our DFT code and VASP agreed within 0.05 eV on a centre and 1 point on a share nine times in ten, but another choice of orbitals often changes a share by 10 to 60% of itself, and typically moves a centre by 0.1 eV, or by 0.3 for an early metal's d and 0.7 for a metal's p."}, "notes": ["Our DFT code projects the states on free atoms' orbitals, made orthogonal by Löwdin's method, and our own script averages over energy, so counts and shares are approximate.", "A shell's centre is the mean energy of the middle 80% of its filled states, over all its element's atoms, and its marks are the means around their 10% and 90% points. Its count includes its share of the bonds, so a formally empty shell has one too.", "Energies are from the Fermi level, and states are counted down to −12 eV, or −17 for Ba 5p, Sn 5s and Sn 5p. A shell may have gaps between its marks, so its centre is a mean and needn't be a level. Weight in a distant band can pull a mark far out, and the centre too.", "Densities of states are of both spins, and are converged to about 5%, except beside narrow peaks and in dips. Those at the Fermi level are averaged over about 0.1 eV, so beside a steep edge they take in its tail.", "The rest of the states lies in shells that aren't named, such as most elements' outer s, or in no orbital, as between the atoms. Most metals' empty p shells aren't projected on, so their neighbours' counts and shares take in part of that weight.", "The empty d shell of Ba is projected on for the shares, and not for the counts.", "The d shell of Ba is wide enough to take in part of the neighbours' states, so its weight at the Fermi level can be too high.", "These states are calculated without spin–orbit coupling, which would split Ba 5p and Sn 5p."], "structure": {"cell": {"a": 17.982, "b": 4.629, "c": 11.132, "beta": 107.69}, "sites": [["Ba", "2a", 0, 0, 0], ["Ba", "4i", 0.1564, 0, 0.7041], ["Pd", "4i", 0.1961, 0, 0.1125], ["Pd", "4i", 0.3567, 0, 0.5575], ["Pd", "4i", 0.4853, 0, 0.2309], ["Sn", "2d", 0, 0.5, 0.5], ["Sn", "4i", 0.0448, 0, 0.352], ["Sn", "4i", 0.2171, 0, 0.3767], ["Sn", "4i", 0.3333, 0, 0.0482], ["Sn", "4i", 0.3699, 0, 0.809]], "relaxed_in": "r²SCAN", "starting_structure": "a calculated one from the Alexandria database"}, "values": {"filled_shells": {"Ba 5p": {"electrons_per_atom": 6.0, "centre_eV": -13.67, "lower_mark_eV": -13.8, "upper_mark_eV": -12.9}, "Pd 4d": {"electrons_per_atom": 9.4, "centre_eV": -3.16, "lower_mark_eV": -4.5, "upper_mark_eV": -1.8}, "Sn 5s": {"electrons_per_atom": 1.5, "centre_eV": -7.3, "lower_mark_eV": -9.8, "upper_mark_eV": -1.9}, "Sn 5p": {"electrons_per_atom": 2.8, "centre_eV": -3.02, "lower_mark_eV": -7.2, "upper_mark_eV": -0.6}}, "states_at_the_fermi_level_per_eV_per_atom": 0.4, "mean_states_per_eV_per_atom_in_ranges_from_the_fermi_level": {"−1.5 to 0 eV": 0.48, "−0.3 to 0 eV": 0.4, "0 to 0.3 eV": 0.36, "0 to 1.5 eV": 0.37}, "shares_at_the_fermi_level_percent": {"Sn 5p": 49, "Pd 4d": 18, "Ba 5d": 17, "Sn 5s": 9, "the rest": 8}, "states_at_the_fermi_level_per_eV_per_atom_of_its_element": {"Ba 5d": 0.42, "Pd 4d": 0.22, "Sn 5s": 0.07, "Sn 5p": 0.39}}, "ground_state": {"method": "r²SCAN", "program": "our DFT code", "energy_above_hull_meV_per_atom": 67, "magnetic_order": "none"}, "notes_on_the_results": {"notes": ["Within 1.5 eV of the Fermi level the density of states, per eV and atom and averaged over about 0.1 eV, is highest (0.63) at the lower end of that range. Within 1.5 eV of the Fermi level it is lowest (0.31) at +0.50 eV."]}, "run_times": {"this_property": ["Our DFT code, r²SCAN single point with density of states, 2 runs (18 atoms, 256 k-points, 1,575-point k-mesh for the density of states): 6.1 to 7.2 min each on 16 vCPUs (Intel Xeon).", "Of these, the runs added for the analysis of the shells (methods run: r²SCAN) used 98 vCPU-minutes.", "Of these, the runs added for the analysis of the Fermi level (methods run: r²SCAN) used 1.9 vCPU-hours.", "A calculation may also rest on runs that weren't added for it."]}}